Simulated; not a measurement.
{"formula": "LaPt4ZnAl2", "space_group": "R-3m", "property": "orbital make-up of the electronic states", "method": {"name": "r²SCAN, with Löwdin's projections of the states", "program": "our DFT code", "known_error": "In our tests on 61 crystals, our DFT code and VASP agreed within 0.05 eV on a centre and 1 point on a share nine times in ten, but another choice of orbitals often changes a share by 10 to 60% of itself, and typically moves a centre by 0.1 eV, or by 0.3 for an early metal's d and 0.7 for a metal's p."}, "notes": ["Our DFT code projects the states on free atoms' orbitals, made orthogonal by Löwdin's method, and our own script averages over energy, so counts and shares are approximate.", "A shell's centre is the mean energy of the middle 80% of its filled states, over all its element's atoms, and its marks are the means around their 10% and 90% points. Its count includes its share of the bonds, so a formally empty shell has one too.", "In our tests against measurement (in arXiv:1505.05245 and arXiv:2007.11150), r²SCAN put the d states of Zn and Cd 1.6 to 3.2 eV too high.", "Energies are from the Fermi level, and states are counted down to −12 eV, or −17 for La 5d, Zn 3d and Al 3p. A shell may have gaps between its marks, so its centre is a mean and needn't be a level. Weight in a distant band can pull a mark far out, and the centre too.", "Densities of states are of both spins, and are converged to about 5%, except beside narrow peaks and in dips. Those at the Fermi level are averaged over about 0.1 eV, so beside a steep edge they take in its tail.", "The rest of the states lies in shells that aren't named, such as most elements' outer s, or in no orbital, as between the atoms. Most metals' empty p shells aren't projected on, so their neighbours' counts and shares take in part of that weight.", "The d shell of La is wide enough to take in part of the neighbours' states, so its weight in the filled states and at the Fermi level can be too high.", "The f shell of La is empty in the free atom, so its count is mixed in from other states, and its weight in the filled states and at the Fermi level depends much on the projection.", "These states are calculated without spin–orbit coupling, which would split Pt 5d."], "structure": {"cell": {"a": 4.26, "c": 26.914}, "sites": [["La", "3a", 0, 0, 0], ["Pt", "6c", 0, 0, 0.1348], ["Pt", "6c", 0, 0, 0.4057], ["Zn", "3b", 0, 0, 0.5], ["Al", "6c", 0, 0, 0.2356]], "relaxed_in": "r²SCAN", "starting_structure": "a calculated one from the Alexandria database"}, "values": {"filled_shells": {"La 5d": {"electrons_per_atom": 2.0, "centre_eV": -2.27, "lower_mark_eV": -5.6, "upper_mark_eV": -0.4}, "La 4f": {"electrons_per_atom": 0.2, "centre_eV": -1.8, "lower_mark_eV": -4.3, "upper_mark_eV": -0.2}, "Pt 5d": {"electrons_per_atom": 9.1, "centre_eV": -3.59, "lower_mark_eV": -5.8, "upper_mark_eV": -1.9}, "Zn 3d": {"electrons_per_atom": 10.0, "centre_eV": -7.67, "lower_mark_eV": -8.1, "upper_mark_eV": -6.0}, "Al 3p": {"electrons_per_atom": 2.3, "centre_eV": -4.05, "lower_mark_eV": -8.0, "upper_mark_eV": -0.6}}, "states_at_the_fermi_level_per_eV_per_atom": 0.35, "mean_states_per_eV_per_atom_in_ranges_from_the_fermi_level": {"−1.5 to 0 eV": 0.42, "−0.3 to 0 eV": 0.36, "0 to 0.3 eV": 0.29, "0 to 1.5 eV": 0.34}, "shares_at_the_fermi_level_percent": {"Al 3p": 27, "Pt 5d": 23, "La 5d": 16, "La 4f": 3, "the rest": 30}, "states_at_the_fermi_level_per_eV_per_atom_of_its_element": {"La 5d": 0.46, "La 4f": 0.079, "Pt 5d": 0.16, "Zn 3d": 0.009, "Al 3p": 0.38}}, "ground_state": {"method": "r²SCAN", "program": "our DFT code", "energy_above_hull_meV_per_atom": 33, "magnetic_order": "none"}, "notes_on_the_results": {"notes": ["Within 1.5 eV of the Fermi level the density of states, per eV and atom and averaged over about 0.1 eV, is highest (0.69) at the lower end of that range. Within 1.5 eV of the Fermi level it is lowest (0.19) at +0.75 eV."]}, "run_times": {"this_property": ["Our DFT code, r²SCAN single point with density of states (8 atoms, 10×10×10 k-mesh, 18×18×18 k-mesh for the density of states): 31 s on 16 vCPUs (AMD EPYC)."]}}